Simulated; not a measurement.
{"formula": "PbO", "space_group": "Aem2", "property": "phonon spectrum", "method": {"name": "harmonic phonons by finite displacements in r²SCAN+rVV10", "program": "Our DFT code for the forces and phonopy 4.13 for the interpolation, with our own scripts for the force constants and sums", "known_error": "In our tests of r²SCAN, 11 of 136 crystals with a measured structure had an imaginary mode, and in 7 crystals whose lowest mode was at 20i to 73i cm⁻¹, VASP's lay within 9 cm⁻¹ of it."}, "notes": ["The force constants are from frozen waves at 8 distinct wavevectors, on a superlattice that is at least 9 Å across.", "The LO–TO splitting is from Born charges and ε∞ found by perturbation theory in our DFT code with r²SCAN.", "The optical frequencies at Γ are without the shift of the longitudinal modes.", "The zone's boundary is listed only where a wave doubles the cell.", "The dispersion's lines are in the reciprocal axes of the conventional cell, and run from Γ up to the wave that doubles the primitive cell. A point with * is interpolated, which is least sure for the lowest branches, and can make a real mode imaginary. At ζ = 0 the longitudinal modes have their shift for that direction. On a superlattice under 10 Å across, a low mode with * can be off by half or more, as one was in our test of HfVGe.", "A negative frequency is an imaginary one.", "Wavevectors q are in the reciprocal axes of the conventional cell.", "The vibrations are calculated without spin–orbit coupling, which can shift them with such heavy atoms.", "The remaining notes are on the crystal's structure and ground state.", "The gap in r²SCAN+rVV10 is typically 20 to 30% too narrow, by our tests.", "With spin–orbit coupling a gap in r²SCAN+rVV10 is usually too narrow, so it needn't be nearer the real one than the gap without."], "caution": "Some of these results are doubtful; see the notes after them.", "values": {"has_imaginary_modes": true, "most_imaginary_frequency_cm-1": -120, "most_imaginary_at": "q = (0, 0, 1)", "highest_frequency_cm-1": 533, "optical_frequencies_at_gamma_cm-1": [33, 47, 65, 137, 193, 284, 300, 419, 438], "highest_longitudinal_frequency_at_gamma_cm-1": 533, "frequencies_at_zone_boundary_cm-1": {"q = (0, 0, 1)": [-120, 70, 80, 81, 92, 95, 117, 168, 304, 334, 389, 407], "q = (1/2, 0, 1)": [-105, 75, 83, 83, 89, 94, 114, 174, 296, 328, 413, 427], "q = (1/2, 0, 0)": [14, 16, 35, 39, 43, 63, 134, 192, 282, 298, 421, 531], "q = (1/2, 1/2, 1/2)": [33, 33, 74, 74, 139, 139, 292, 292, 318, 318, 450, 450], "q = (0, 1/2, 1/2)": [33, 33, 79, 79, 136, 136, 292, 292, 315, 315, 443, 443]}, "dispersion_cm-1": {"(ζ, 0, 0)": {"ζ = 0": [0, 0, 0, 33, 47, 65, 137, 193, 284, 300, 419, 533], "ζ = 1/12*": [-5, 4, 11, 32, 48, 65, 136, 193, 284, 300, 419, 533], "ζ = 1/8*": [-4, 6, 14, 31, 48, 65, 136, 193, 284, 300, 419, 533], "ζ = 1/4*": [8, 11, 25, 30, 50, 64, 135, 193, 283, 299, 420, 532], "ζ = 3/8*": [13, 15, 32, 34, 47, 63, 134, 192, 282, 298, 421, 531], "ζ = 1/2": [14, 16, 35, 39, 43, 63, 134, 192, 282, 298, 421, 531]}, "(0, ζ, 0)": {"ζ = 0": [0, 0, 0, 47, 65, 137, 193, 284, 300, 386, 419, 438], "ζ = 1/4*": [22, 31, 57, 70, 80, 131, 187, 299, 309, 365, 424, 438], "ζ = 1/2*": [54, 58, 81, 90, 103, 116, 178, 295, 310, 338, 414, 431], "ζ = 3/4*": [71, 72, 76, 97, 103, 112, 171, 180, 317, 324, 394, 411], "ζ = 1": [-120, 70, 80, 81, 92, 95, 117, 168, 304, 334, 389, 407]}, "(0, 0, ζ)": {"ζ = 0": [0, 0, 0, 33, 47, 65, 143, 284, 300, 364, 438, 462], "ζ = 1/4*": [-35, 16, 45, 47, 55, 77, 140, 287, 317, 354, 437, 457], "ζ = 1/2*": [-72, 45, 62, 72, 78, 92, 132, 293, 312, 343, 425, 437], "ζ = 3/4*": [-106, 68, 75, 86, 87, 92, 121, 246, 300, 341, 396, 413], "ζ = 1": [-120, 70, 80, 81, 92, 95, 117, 168, 304, 334, 389, 407]}}, "density_of_states": {"bin_width_cm-1": 40, "percent_of_modes": [6, 23, 12, 10, 3, 3, 3, 15, 7, 1, 11, 5, 1, 0], "percent_imaginary": 2.0}, "mean_frequency_cm-1": null, "zero_point_energy_meV_per_atom": null, "vibrational_entropy_J_per_K_mol_atoms": null, "isochoric_heat_capacity_J_per_K_mol_atoms": null}, "structure": {"cell": {"a": 6.057, "b": 4.871, "c": 5.07}, "sites": [["Pb", "4c", 0.229, 0.25, 0], ["O", "4c", 0.1344, 0.25, 0.444]], "relaxed_in": "r²SCAN+rVV10", "starting_structure": "a calculated one from the Open Quantum Materials Database"}, "ground_state": {"method": "r²SCAN+rVV10", "program": "our DFT code", "energy_above_hull_meV_per_atom": 36, "magnetic_order": "none"}, "notes_on_the_results": {"notes": ["There are imaginary modes at 3 of the 8 wavevectors that were calculated. The lowest calculated mode is 120i cm⁻¹ at the zone-boundary point q = (0, 0, 1). It has 97% of its kinetic energy on O, and moves the atoms mostly along b. O moves furthest. So the crystal would distort at 0 K, unless zero-point motion prevents it. Heat can make such a structure stable, which harmonic phonons can't show.", "The sums over the modes don't count as values, since they need every mode to be real. With every imaginary mode, which is 2.0% of all, taken as a real one of the same size, the sums over the zone give a mean frequency of 202 cm⁻¹, a zero-point energy of 37.5 meV per atom, and at 298 K an entropy of 35.2 and a heat capacity of 22.4 J/(K·mol of atoms).", "The remaining notes are on the crystal's structure and ground state.", "The crystal lies 36 meV per atom above another structure of this formula, a measured one (COD 9012701) in space group P4/nmm."]}, "run_times": {"this_property": ["Our DFT code, r²SCAN+rVV10 single point, 9 runs (4 atoms, 384 k-points): 19 to 31 s each on 4 vCPUs (Intel Xeon), summing to 4.3 min.", "Our DFT code, r²SCAN+rVV10 single point, 38 runs: from 5 s (8 atoms, 192 k-points) to 31 s (16 atoms, 96 k-points) on 16 vCPUs, summing to 9.9 min.", "Our DFT code, r²SCAN DFPT permittivity and Born charges with their ground state (4 atoms, 192 k-points, further k-points of its own for the field's response): 45 s on 4 vCPUs (Intel Xeon).", "phonopy, phonon spectrum and thermal properties from given force constants (4 atoms): 2 s on 4 vCPUs (AMD EPYC).", "phonopy, phonon density of states from given force constants (4 atoms): 2 s on 4 vCPUs (AMD EPYC).", "phonopy, phonon dispersion from given force constants (4 atoms): 1 s on 4 vCPUs (AMD EPYC).", "Together these used 3.0 vCPU-hours."]}}